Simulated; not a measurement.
{"formula": "C14H6Cl2CuN2O8", "space_group": "P-1", "property": "band gap", "method": {"name": "HSE06, without phonons or spin–orbit coupling", "program": "dft", "known_error": "In our tests on nine magnetic oxides of copper, HSE06's gap was always wider than the measured one, by 1.4 eV on average."}, "notes": ["Whether the gap is direct is judged in the zone of the magnetic cell, which is twice as large as the crystal's primitive cell and folds its bands.", "Excitations within a partly filled d shell can absorb light far below this gap.", "The remaining notes are on the crystal's structure and ground state.", "r²SCAN+rVV10 can choose the wrong magnetic order, or give one to a crystal that really has none."], "structure": {"cell": {"a": 4.978, "b": 11.63, "c": 13.845, "alpha": 83.48, "beta": 84.97, "gamma": 85.49}, "sites": [["Cu", "2i", 0.2092, 0.0508, 0.4711], ["C", "2i", 0.0151, 0.7835, 0.0638], ["C", "2i", 0.0177, 0.8688, 0.2456], ["C", "2i", 0.0247, 0.9094, 0.3437], ["C", "2i", 0.1278, 0.2262, 0.7635], ["C", "2i", 0.1305, 0.2664, 0.8539], ["C", "2i", 0.156, 0.9206, 0.1621], ["C", "2i", 0.1611, 0.8782, 0.0724], ["C", "2i", 0.2442, 0.8225, 0.5862], ["C", "2i", 0.224, 0.4427, 0.277], ["C", "2i", 0.249, 0.4383, 0.3759], ["C", "2i", 0.3829, 0.3647, 0.2234], ["C", "2i", 0.4161, 0.7247, 0.6335], ["C", "2i", 0.4387, 0.7196, 0.7331], ["C", "2i", 0.4294, 0.3555, 0.4195], ["O", "2i", 0.0063, 0.1824, 0.405], ["O", "2i", 0.1375, 0.1148, 0.1819], ["O", "2i", 0.1602, 0.1217, 0.5927], ["O", "2i", 0.2143, 0.9715, 0.3548], ["O", "2i", 0.298, 0.4157, 0.5703], ["O", "2i", 0.3528, 0.7065, 0.4423], ["O", "2i", 0.37, 0.9084, 0.5456], ["O", "2i", 0.4732, 0.9695, 0.8614], ["N", "2i", 0.2841, 0.0301, 0.1626], ["N", "2i", 0.4594, 0.3544, 0.5227], ["H", "2i", 0.0133, 0.75, -0.006], ["H", "2i", 0.0854, 0.5066, 0.2413], ["H", "2i", 0.1319, 0.4992, 0.4189], ["H", "2i", 0.2373, 0.2681, 0.6999], ["H", "2i", 0.2725, 0.9202, 0.0091], ["H", "2i", 0.323, 0.7816, 0.7758], ["Cl", "2i", 0.3199, 0.3827, 0.8632], ["Cl", "2i", 0.3619, 0.3743, 0.0992]], "relaxed_in": "r²SCAN+rVV10", "starting_structure": "a measured one from the Crystallography Open Database"}, "values": {"band_gap_eV": 3.56, "gap_type": "direct", "least_direct_gap_eV": 3.56, "sizes_of_the_largest_moments_within_atomic_spheres_μB": {"Cu": 0.75}}, "ground_state": {"method": "r²SCAN+rVV10", "program": "dft", "energy_above_hull_meV_per_atom": 443, "band_gap_eV": 1.57, "magnetic_order": "antiferromagnetic"}, "run_times": {"this_property": ["HSE06 single point with band energies (132 atoms, 4 k-points, bands at 3 k-points, spin-polarised): 2.6 min on 32 vCPUs (AMD EPYC)."]}}